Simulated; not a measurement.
{"step": "CH2CCC* → CH2C* + C2*", "face": "CoSi(100)", "about": "Part of a network of reactions for the thermal atomic layer deposition of CoSi on itself. The slab was cut from the crystal at rev-vdW-DF2's lattice (a = 4.419 Å), and is 7.5 Å thick, with its lowest 50% of atoms held and Co and Si outermost. In rev-vdW-DF2 it had the lowest surface energy, by only 1 to 3%, of 29 endings of 6 low-index faces that aren't polar, each in its smallest cell, at chemical potentials midway between those of the film's equilibria with its two neighbouring solids. In rev-vdW-DF2's tests of this slab with Cl, CO and an adatom, a finer k-mesh than the energies' moved an energy of adsorption by up to 0.008 eV (0.5%), a wider cell (where the site was the same) by 0.005 eV (0.3%), and more held layers by 0.01 eV (0.7%), where the percentages are of those energies' mean size. The clean slab has no moment in rev-vdW-DF2, but r²SCAN+rVV10 has a magnetic state that is 20 meV an atom lower, which isn't used.", "method": "Plane-wave PAW DFT in our DFT code. rev-vdW-DF2 made the structures and vibrations, from starts that learned potentials proposed, and r²SCAN+rVV10, optB88-vdW and RPBE are single points on those structures. optB88-vdW is close kin to rev-vdW-DF2, so their agreement shows little, and RPBE has no dispersion, so it binds large fragments too weakly. A star marks what is adsorbed. Each fragment is alone in its cell on a clean face, where a film that grows is crowded and rough. Energies are electronic, with no zero-point energy unless they say so. The slab is Co48Si48, with its lowest 48 atoms held, in a cell of 1.17 nm² by 22.5 Å, with a dipole correction. Its k-mesh is 2×2 shifted for structures and 3×3 for energies, which are extrapolated from a Gaussian smearing of 0.2 eV. Each energy had a search for lower electronic states. rev-vdW-DF2's also tested for a magnet, and the other methods have spin only where it found one. Wavenumbers are with the slab held still, so by the reduced mass the stretch of a bond to one of its atoms is too low, by up to about half where that atom is much the lighter. Reactants and products are each at their lowest found, and apart, from runs that aren't among those timed here. Atoms count as bonded within 1.22 times the sum of their covalent radii plus 0.1 Å, and hollows of different stacking aren't told apart.", "search": "The learned potential PET-MAD began 18 scans and 40 guesses with the bonds half made, and refined the lowest, which it also tried at 24 other places. Another learned potential climbed from 32 copies of the lowest tops. DFT tried 2 of the lowest paths, and a lower one may exist. Moves between sites and conformers are taken to be faster than the step. One calculator jumped between all these structures, which is the likely cause of any warning on its trajectory's energy.", "known_errors": ["Against 15 barriers of small molecules on Ru, Rh, Ir and NiAl, derived from measurements (three are those of functionals that match molecular beams, one of them RPBE), the mean absolute error was 0.41 eV (46% of the mean size) in rev-vdW-DF2, 0.50 (55%) in r²SCAN+rVV10, 0.35 (39%) in optB88-vdW and 0.16 (18%) in RPBE. On average rev-vdW-DF2 put the 7 from the gas 0.56 eV (77%) too low, the 5 splittings on the surface 0.29 eV (31%) too low and the 3 recombinations 0.28 eV (22%) too high. In rev-vdW-DF2, 29 differences between them of over 0.2 eV (0.87 on average) were 58% off, and 86% had the right sign. So rev-vdW-DF2 missed our pass mark (0.2 eV and 25%, with differences under 50% off and 85% right in sign). RPBE met it. Trends between faces are barely tested. No measured case had a halogen, a precursor or a large ligand, or was on Mo or a silicide.", "A random 162 steps were searched again on PET-MAD alone, about three times as hard and from another seed. In rev-vdW-DF2 its top was over 0.1 eV lower (about 14% of a typical barrier) in 24, and that much higher in 11. Only 10 of the lower ones were converged saddles that lead to the products, and those were at most 0.5 eV lower.", "As a test of the program alone, VASP made r²SCAN+rVV10 single points on the same structures for 1099 steps of smaller fragments without spin. Its barriers differed from our DFT code's by a mean 0.004 eV (0.6% of their mean size), and by at most 0.03."], "outcome": "The top is a saddle that was converged on DFT's forces, with a negative curvature along its mode. DFT relaxations from its two sides gave the structures before and after it. Those could stop at 0.05 eV/Å, so either may be a shelf and no true minimum.", "top_above_the_reactants_eV": {"rev-vdW-DF2": 1.21, "r²SCAN+rVV10": 1.18, "optB88-vdW": 1.23, "RPBE": 1.29, "range": "0.11 eV, 9% of their mean size (0.05 eV without RPBE)"}, "reaction_energy_eV": {"rev-vdW-DF2": 0.65, "r²SCAN+rVV10": 0.55, "optB88-vdW": 0.63, "RPBE": 0.63, "range": "0.10 eV, 16% of their mean size (0.10 eV without RPBE)", "signs": "agree"}, "rates": {"about": "By transition-state theory, at kT/h over the highest in free energy of the top and the two sides, with no tunnelling, diffusion or count of equivalent paths. Where two fragments meet, a constant is per site, and is to be multiplied by both coverages. The adsorbate's atoms vibrate harmonically on a rigid slab, with imaginary modes and those under 50 cm⁻¹ raised to that, which understates the entropy of what is loosely bound.", "°C": [200, 300, 400], "forward": {"rev-vdW-DF2_zero_point_change_to_the_top_eV": -0.07, "rev-vdW-DF2_prefactor_over_the_top_at_300_°C_per_s": "1.0e+13", "log10_rate_constant_per_s": {"rev-vdW-DF2": [0.8, 3.0, 4.5], "r²SCAN+rVV10": [1.1, 3.2, 4.7], "optB88-vdW": [0.6, 2.8, 4.4], "RPBE": [-0.1, 2.3, 3.9], "range": [1.2, 0.9, 0.8], "range_without_RPBE": [0.5, 0.4, 0.3]}}, "backward": {"rev-vdW-DF2_zero_point_change_to_the_top_eV": -0.04, "rev-vdW-DF2_prefactor_over_the_top_at_300_°C_per_s": "7.4e+12", "log10_rate_constant_per_s": {"rev-vdW-DF2": [7.3, 8.3, 9.0], "r²SCAN+rVV10": [6.5, 7.7, 8.5], "optB88-vdW": [6.9, 8.0, 8.8], "RPBE": [6.2, 7.4, 8.2], "range": [1.1, 0.9, 0.8], "range_without_RPBE": [0.8, 0.6, 0.5]}}}, "in_rev-vdW-DF2": {"apart": {"CH2CCC*": "C to 2 Co and 1 Si (×2); C to 1 Co and 1 Si; C to 1 Co", "CH2C*": "C to 2 Co and 1 Si; C to 1 Co", "C2*": "C to 2 Co and 1 Si (×2)"}, "along_the_path": {"before": {"eV_against_the_top_on_the_structures_mesh": -0.82, "parting_C2–C3_Å": 1.49, "bonded": "C to 2 Co and 2 Si; C to 2 Co and 1 Si; C to 1 Co and 1 Si; C to 1 Co"}, "top": {"eV_against_the_top_on_the_structures_mesh": 0.0, "parting_C2–C3_Å": 2.05, "bonded": "C to 2 Co and 2 Si; C to 2 Co and 1 Si (×2); C to 1 Co"}, "after": {"eV_against_the_top_on_the_structures_mesh": -0.28, "parting_C2–C3_Å": 2.64, "bonded": "C to 2 Co and 2 Si; C to 2 Co and 1 Si (×2); C to 1 Co"}}, "at_the_top": {"bonds_to_the_slab_Å": {"C1–Si(s)": [1.84, 2.01], "C1–Co(s)": [2.11, 2.21], "C2–Co(s)": [1.89, 2.04], "C2–Si(s)": [2.23], "C3–Si(s)": [1.81], "C3–Co(s)": [2.0, 2.12], "C4–Co(s)": [2.1]}, "own_bonds_Å": {"C1–C2": 1.39, "C3–C4": 1.4, "C4–H5": 1.1, "C4–H6": 1.09}, "bader_charge_e": -2.72, "bader_charges_e": {"C1": -1.34, "C2": -0.36, "C3": -0.99, "C4": -0.1, "H5": 0.04, "H6": 0.04}, "work_function_eV": {"clean": 4.79, "with_it": 4.76}, "d_band_centre_of_the_bonded_atoms_when_clean_eV": -1.12, "largest_move_of_a_slab_atom_Å": 0.4, "wavenumbers_cm-1": "410i 172 240 310 369 424 430 485 547 567 665 869 979 1205 1300 1429 2981 3055", "structure_Å": "C1 0.00 0.00 0.67; C2 -0.86 -1.07 0.89; C3 -2.82 -0.51 1.04; C4 -3.31 0.47 1.91; H5 -2.69 1.35 2.14; H6 -4.00 0.19 2.71; Co(s) -1.70 -0.15 -0.73; Si(s) 0.54 -1.22 -0.84; Si(s) -0.09 1.78 0.20; Co(s) 1.96 0.37 0.00; Co(s) -1.00 -2.70 -0.06; Si(s) -3.24 -1.96 0.05; Co(s) -4.16 0.56 0.00"}}, "run_times": ["a search for a fragment's poses with the learned potential PET-MAD (102 atoms): 698 s on 16 vCPUs (AMD EPYC).", "a search for a step's saddles with the learned potential PET-MAD (102 atoms): 539 s on 16 vCPUs (AMD EPYC).", "rev-vdW-DF2 search for a saddle and its ends in our DFT code, with the learned potential PET-MAD choosing the steps (102 atoms): 577 s on 16 vCPUs (AMD EPYC).", "rev-vdW-DF2 relaxation of a slab in our DFT code (96 atoms): 26 s on 16 vCPUs (AMD EPYC).", "rev-vdW-DF2 single point on a slab in our DFT code, with a search for lower electronic states, 3 runs (96 to 102 atoms): 20 to 546 s each on 16 vCPUs (AMD EPYC).", "r²SCAN+rVV10 single point on a slab in our DFT code, with a search for lower electronic states, 2 runs (96 to 102 atoms): 140 to 187 s each on 16 vCPUs (AMD EPYC).", "optB88-vdW single point on a slab in our DFT code, with a search for lower electronic states, 2 runs (96 to 102 atoms): 38 to 72 s each on 16 vCPUs (AMD EPYC).", "RPBE single point on a slab in our DFT code, with a search for lower electronic states, 2 runs (96 to 102 atoms): 33 to 63 s each on 16 vCPUs (AMD EPYC).", "searches for saddles and their ends with a learned potential, and not DFT (102 atoms): 28 s on one shared H100.", "rev-vdW-DF2 force constants of an adsorbate by finite differences in our DFT code (102 atoms): 725 s on 16 vCPUs (AMD EPYC)."]}